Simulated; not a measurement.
{"formula": "Cm2TeI2", "space_group": "R-3m", "property": "band gap", "method": {"name": "HSE06, without phonons or spin–orbit coupling", "program": "dft", "known_error": "In our tests HSE06 left no gap in two magnets that are measured to have one of about 1 eV or more."}, "notes": ["The calculation keeps the crystal's symmetry, so it could miss a gap that needs orbitals or charges to order, or atoms to pair.", "The remaining notes are on the crystal's structure and ground state.", "Nearly all the compounds of Cm from which the hull is built are copies of like elements' compounds, so a missing competing phase is likelier than usual.", "Without a U, r²SCAN+rVV10 can turn an insulating oxide or halide with moments into a metal."], "caution": "The crystal's structure or ground state is in some doubt; see the notes after the results.", "structure": {"cell": {"a": 4.357, "c": 32.071}, "sites": [["Cm", "6c", 0, 0, 0.3867], ["Te", "3a", 0, 0, 0], ["I", "6c", 0, 0, 0.2189]], "relaxed_in": "r²SCAN+rVV10", "starting_structure": "a calculated one, made by putting other elements into a structure from the Materials Project or the Crystallography Open Database, with its cell estimated from like compounds, by learned potentials and a fit to DFT's volumes"}, "values": {"band_gap_eV": 0.0}, "ground_state": {"method": "r²SCAN+rVV10", "program": "dft", "energy_above_hull_meV_per_atom": 23, "band_gap_eV": 0.0, "band_gap_with_spin_orbit_eV": 0.0, "magnetic_order": "antiferromagnetic"}, "notes_on_the_results": {"notes": ["The remaining notes are on the crystal's structure and ground state.", "In its magnetic order, a distortion strains the crystal by up to 0.8% and shifts atoms by up to 0.01 Å, which is averaged out in the structure that is given.", "r²SCAN+rVV10 can choose the wrong magnetic order in a metal."]}, "run_times": {"this_property": ["HSE06 single point with band energies (10 atoms, 50 k-points, bands at 14 k-points, spin-polarised): 12 min on 16 vCPUs (AMD EPYC).", "HSE06 single point with band energies (10 atoms, 50 k-points, bands at 14 k-points, spin-polarised): 5.6 min on 32 vCPUs (AMD EPYC).", "PBEsol+U single point, 3 runs (10 atoms, 8 k-points, spin-polarised): 6 to 9 s each on 4 vCPUs (AMD EPYC), summing to 22 s.", "PBEsol+U search for the lowest filling of the orbitals (10 atoms, 8 k-points, spin-polarised, light settings): 6 s on 4 vCPUs (AMD EPYC).", "Together these used 6.1 vCPU-hours."]}}